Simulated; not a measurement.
{"formula": "C18H26Lu2N2O20", "space_group": "P-1", "property": "band gap", "method": {"name": "HSE06, without phonons or spin–orbit coupling, but for the values that name the coupling", "program": "dft", "known_error": "In our tests on crystals other than halides to which it gave 4 to 6 eV, HSE06 missed 14 measured band gaps by 0.4 eV on average, nearly always too narrow, and 28 edges of absorption by as much, either way."}, "notes": ["Coordinates of k are in the reciprocal axes of the conventional cell."], "structure": {"cell": {"a": 5.252, "b": 8.596, "c": 15.175, "alpha": 107.32, "beta": 90.91, "gamma": 95.08}, "sites": [["N", "2i", 0.153, 0.1427, 0.3903], ["H", "2i", 0.0529, 0.0192, 0.644], ["H", "2i", 0.0363, 0.9032, 0.8976], ["H", "2i", 0.0867, 0.2216, 0.2767], ["H", "2i", 0.3197, 0.1422, 0.6529], ["H", "2i", 0.1361, 0.7429, 0.9036], ["H", "2i", 0.2832, 0.8752, 0.1552], ["H", "2i", 0.2598, 0.9545, 0.0273], ["H", "2i", 0.2078, 0.5811, 0.5672], ["H", "2i", 0.2441, 0.0847, 0.5083], ["H", "2i", 0.4867, 0.7617, 0.1736], ["H", "2i", 0.3439, 0.6485, 0.0311], ["H", "2i", 0.4569, 0.069, 0.1024], ["H", "2i", 0.4317, 0.3825, 0.0564], ["Lu", "2i", 0.0584, 0.6474, 0.2578], ["C", "2i", 0.2199, 0.2303, 0.3338], ["C", "2i", 0.2264, 0.4662, 0.9067], ["C", "2i", 0.306, 0.7238, 0.4312], ["C", "2i", 0.3078, 0.1556, 0.4631], ["C", "2i", 0.3865, 0.6596, 0.5791], ["C", "2i", 0.4501, 0.3292, 0.3458], ["C", "2i", 0.431, 0.555, 0.9787], ["C", "2i", 0.4616, 0.7453, 0.5176], ["C", "2i", 0.5143, 0.4289, 0.2824], ["O", "2i", 0.0406, 0.5419, 0.8924], ["O", "2i", 0.1017, 0.6312, 0.4144], ["O", "2i", 0.1408, 0.1335, 0.6707], ["O", "2i", 0.1926, 0.8589, 0.9107], ["O", "2i", 0.2846, 1.0124, 0.0942], ["O", "2i", 0.2406, 0.3211, 0.8555], ["O", "2i", 0.3144, 0.7971, 0.1896], ["O", "2i", 0.3344, 0.4614, 0.2368], ["O", "2i", 0.2552, 0.5233, 0.7206], ["O", "2i", 0.3856, 0.7946, 0.3725]], "relaxed_in": "r²SCAN+rVV10", "starting_structure": "a measured one from the Crystallography Open Database"}, "values": {"band_gap_eV": 4.74, "gap_type": "indirect", "valence_top_at": "Γ", "conduction_bottom_at": "zone-boundary point k = (0, 0.5, 0)", "least_direct_gap_eV": 4.83, "least_direct_gap_at": "Γ", "band_gap_with_spin_orbit_eV": 4.71}, "ground_state": {"method": "r²SCAN+rVV10", "program": "dft", "energy_above_hull_meV_per_atom": 116, "band_gap_eV": 3.69, "magnetic_order": "none"}, "notes_on_the_results": {"notes": ["The gap with spin–orbit coupling is HSE06's, less the 0.03 eV that the coupling takes from the gap in r²SCAN on this structure.", "The remaining notes are on the crystal's structure and ground state.", "Its volume ends 9% smaller than in the measured structure from which it began. The calculation leaves out thermal and zero-point expansion."]}, "run_times": {"this_property": ["HSE06 single point with band energies (68 atoms, 8 k-points, bands at 7 k-points): 30 s on 32 vCPUs (AMD EPYC).", "r²SCAN single point, 2 runs (68 atoms): 13 s (24 k-points) and 33 s (64 k-points) on 16 vCPUs (AMD EPYC).", "r²SCAN single point with band energies, 2 runs (68 atoms, 24 k-points): 20 s (bands at 51 k-points) and 27 s (bands at 76 k-points) on 16 vCPUs (AMD EPYC).", "r²SCAN+SOC single point with band energies (68 atoms, 24 k-points, with a search for the band edges over many further k-points): 36 s on 16 vCPUs (AMD EPYC).", "Together these used 50 vCPU-minutes.", "Of these, the runs added for a study of the band edges with spin–orbit coupling (methods run: r²SCAN, r²SCAN+SOC) used 34 vCPU-minutes.", "A calculation may also rest on runs that weren't added for it."]}}